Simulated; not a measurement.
{"formula": "Cu2FeGeSe4", "space_group": "I-42m", "property": "band gap", "method": {"name": "HSE06, without phonons or spin–orbit coupling", "program": "dft", "known_error": "In our tests on 44 magnetic insulators of 3d metals, HSE06 missed the measured gap, mostly an edge of absorption, by 0.7 eV on average, and was usually too wide."}, "notes": ["Whether the gap is direct is judged in the zone of the magnetic cell, which is twice as large as the crystal's primitive cell and folds its bands.", "HSE06 can open a false gap in a magnetic chalcogenide, pnictide or intermetallic compound of V, Cr, Fe, Co or Ni that is really a metal, or make a real gap far too wide: in one of our tests three times the measured one.", "The remaining notes are on the crystal's structure and ground state.", "r²SCAN can choose the wrong magnetic order, or give one to a crystal that really has none."], "structure": {"cell": {"a": 5.61, "c": 11.011}, "sites": [["Cu", "4d", 0, 0.5, 0.25], ["Fe", "2a", 0, 0, 0], ["Ge", "2b", 0, 0, 0.5], ["Se", "8i", 0.2519, 0.2519, 0.1279]], "relaxed_in": "r²SCAN", "starting_structure": "a calculated one from the Materials Project"}, "values": {"band_gap_eV": 1.26, "gap_type": "indirect", "least_direct_gap_eV": 1.44}, "ground_state": {"method": "r²SCAN", "program": "dft", "energy_above_hull_meV_per_atom": 13, "band_gap_eV": 0.54, "magnetic_order": "antiferromagnetic"}, "run_times": {"this_property": ["HSE06 single point with band energies (16 atoms, 25 k-points, bands at 7 k-points, spin-polarised): 7.5 min on 16 vCPUs (AMD EPYC)."]}}